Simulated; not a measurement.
{"formula": "LaAg3Au", "space_group": "P2_1/m", "property": "relaxed structure and formation energy", "method": {"name": "r²SCAN", "program": "dft", "known_error": "On alloys and other crystals with few anions or none in our tests, it missed measured formation enthalpies by 0.05 eV per atom and volumes by 1.5% on average. Its competing phases and elements may have used any of our builds. Put on one zero, their energies agreed within 0.13 meV per atom in nine of ten, but about one magnetic run in fifty ended in another state."}, "notes": ["A learned potential took the relaxation's first steps, and DFT finished it. No distortion of lower symmetry was looked for, except any that an order of spins or orbitals brings, so the crystal may be unstable against one.", "The values with spin–orbit coupling rest on a further run, with no atom moved. All the others leave it out.", "The hull is built from a list of measured and predicted phases of these elements, in the same method. Most of those were relaxed by a learned potential and then loosely by DFT, which in a few left the potential's cell as it was.", "In our tests the cohesive energies of 22 transition metals missed by 0.4 eV per atom on average, and a compound carries its elements' errors in proportion.", "The states at the Fermi level are averaged over about 0.1 eV.", "A label such as Ag1 counts that element's sites, in the structure's order.", "The formation energy is relative to double hcp La, fcc Ag and fcc Au.", "Our list of phases has no other structure of this formula, so none was compared."], "structure": {"cell": {"a": 5.74, "b": 5.743, "c": 6.535, "beta": 91.69}, "sites": [["La", "2e", 0.1638, 0.25, 0.1676], ["Ag", "2e", 0.9225, 0.25, 0.6094], ["Ag", "4f", 0.348, 0.0083, 0.6701], ["Au", "2e", 0.6583, 0.25, 0.9575]], "relaxed_in": "r²SCAN", "before_relaxation": {"source": "a calculated one from the Alexandria database", "space_group": "P2_1/m", "cell": {"a": 5.733, "b": 5.76, "c": 6.68, "beta": 90.97}, "sites": [["La", "2e", 0.161, 0.25, 0.1678], ["Ag", "2e", 0.9193, 0.25, 0.6082], ["Ag", "4f", 0.3501, 0.0076, 0.6726], ["Au", "2e", 0.6597, 0.25, 0.9589]]}}, "values": {"formation_energy_eV_per_atom": -0.367, "energy_above_hull_meV_per_atom": 16, "cohesive_energy_eV_per_atom": 3.56, "band_gap_eV": 0.0, "states_at_fermi_level_per_eV_per_atom": 0.55, "unenhanced_sommerfeld_coefficient_mJ_per_K2_per_mol_of_atoms": 1.29, "density_g_per_cm3": 10.17, "volume_Å3_per_atom": 21.53, "magnetic_order": "none", "formation_energy_with_spin_orbit_eV_per_atom": -0.372, "band_gap_with_spin_orbit_eV": 0.0, "states_at_fermi_level_with_spin_orbit_per_eV_per_atom": 0.55, "dimensions_of_bonding": 3, "is_polar": false, "nearest_neighbours_Å": {"Ag–Au": 2.77, "Ag–Ag": 2.78, "La–Au": 3.16}, "neighbours": {"La": "4 Au (2 at 3.16, 1 at 3.17 and 1 at 3.19 Å) and 11 Ag at 3.24 to 3.72 Å", "Ag1": "1 Au at 2.77 Å, 6 Ag (2 at 2.79, 2 at 2.83 and 2 at 3.34 Å) and 3 La (1 at 3.24 and 2 at 3.26 Å)", "Ag2": "5 Ag at 2.78 to 2.97 Å, 2 Au at 2.85 and 2.90 Å and 4 La at 3.32 to 3.72 Å [1 more Ag at 3.61 Å]", "Au": "5 Ag (1 at 2.77, 2 at 2.85 and 2 at 2.90 Å) and 4 La (2 at 3.16, 1 at 3.17 and 1 at 3.19 Å)"}, "shortest_distances_of_other_pairs_Å": {"Au–Au": 3.45}, "lowest_mixture_of_other_formulas": [{"formula": "La14Ag51", "space_group": "P-6", "share_of_atoms": 0.371, "formation_energy_eV_per_atom": -0.253, "structure_is_from": "the Materials Project"}, {"formula": "La3AgAu5", "space_group": "Cmcm", "share_of_atoms": 0.36, "formation_energy_eV_per_atom": -0.803, "structure_is_by_analogy": true}, {"formula": "Ag", "share_of_atoms": 0.269}], "energy_above_that_mixture_meV_per_atom": 16}, "notes_on_the_results": {"notes": ["The relaxed crystal is itself among the listed phases, one from Alexandria.", "No lower state came from starting with parallel or opposed spins."]}, "run_times": {"relaxation_and_ground_state": ["The learned potential PET-MAD, first guess at the structure, which DFT may not use (10 atoms): 13 s on 4 vCPUs (AMD EPYC).", "r²SCAN single point, 5 runs (10 atoms): from 14 s (150 k-points, light settings) to 18 s (48 k-points, spin-polarised) on 4 vCPUs (AMD EPYC), summing to 79 s.", "r²SCAN single point, 9 runs: from 11 s (10 atoms, 150 k-points, spin-polarised, light settings) to 23 s (20 atoms, 72 k-points, spin-polarised, light settings) on 16 vCPUs (AMD EPYC), summing to 2.3 min.", "r²SCAN relaxation (10 atoms, 200 k-points, 6 steps): 14 s on 16 vCPUs (AMD EPYC).", "r²SCAN single point with band energies (10 atoms, 200 k-points, bands at 303 k-points): 18 s on 16 vCPUs (AMD EPYC).", "r²SCAN single point with density of states (10 atoms, 90 k-points, 720-point k-mesh for the density of states): 10 s on 16 vCPUs (AMD EPYC).", "r²SCAN+SOC single point with density of states (10 atoms, 90 k-points, 720-point k-mesh for the density of states): 61 s on 16 vCPUs (AMD EPYC).", "Together these used 71 vCPU-minutes."]}}